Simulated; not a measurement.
{"formula": "Ba3ZnRu2O9", "space_group": "P6_3/mmc", "property": "altermagnetism and spin splitting", "method": {"name": "r²SCAN", "program": "dft", "known_error": "Its classing of a given order agreed with a second analysis for all 137 antiferromagnets in our tests, so it is as sure as the calculated order and structure."}, "notes": ["The remaining notes are on the crystal's structure and ground state.", "r²SCAN can choose the wrong magnetic order, or give one to a crystal that really has none."], "caution": "The crystal's structure or ground state is in some doubt; see the notes after the results.", "structure": {"cell": {"a": 5.779, "c": 14.187}, "sites": [["Ba", "2b", 0, 0, 0.25], ["Ba", "4f", "1/3", "2/3", 0.0898], ["Zn", "2a", 0, 0, 0], ["Ru", "4f", "1/3", "2/3", 0.654], ["O", "6h", 0.5164, 0.0328, 0.25], ["O", "12k", 0.1716, 0.3432, 0.5838]], "relaxed_in": "r²SCAN", "starting_structure": "a calculated one from the Materials Project"}, "values": {"is_altermagnet": false, "largest_spin_moment_within_a_sphere_μB": 1.41, "best_other_order_less_best_altermagnet_meV_per_magnetic_atom": -21}, "ground_state": {"method": "r²SCAN", "program": "dft", "energy_above_hull_meV_per_atom": 0, "magnetic_order": "antiferromagnetic"}, "notes_on_the_results": {"notes": ["In the calculated order, spins are opposed in all of the Ru–Ru pairs at 2.72 Å. The real crystal's pattern can be another.", "It isn't an altermagnet, since an inversion takes one spin's atoms to the other's, which makes the two spins' bands the same at every k-point. Of the orders that were searched, the best altermagnet lies 21 meV per Ru higher. That compares the best order of each sort on the structure and k-points of the search's rougher runs, and so leaves out what each gains by relaxing.", "The remaining notes are on the crystal's structure and ground state.", "Against the structure on which the magnetic orders were first compared, the lowest one's relaxation strains the crystal by up to 1.9% and shifts atoms by up to 0.11 Å.", "Without a U, the gap in r²SCAN of a compound with moments on an open d shell can be several times too narrow.", "The ground state leaves out spin–orbit coupling, which is strong on Ru, and can change or remove the moments, and with them the order and any gap."]}}